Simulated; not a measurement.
{"formula": "Ca2IClF2", "space_group": "P4mm", "property": "spin–orbit splittings at the band edges", "method": {"name": "r²SCAN with spin–orbit coupling", "program": "dft", "known_error": "In our tests on 11 semiconductors with no atom heavier than tellurium, r²SCAN's split-off energies were typically 5% under the measured ones (in Carrier and Wei, arXiv:cond-mat/0403409), while its gaps are usually too narrow, and its spin splittings have had only one test against measurement (Sakano et al., arXiv:1205.3005)."}, "notes": ["The bands, and so the gap, were made self-consistent with spin–orbit coupling, with no atom moved.", "The remaining notes are on the crystal's structure and ground state.", "The gap of a halide in r²SCAN+rVV10 is typically 25 to 35% too narrow, by our tests."], "caution": "The crystal's structure or ground state is in some doubt; see the notes after the results.", "structure": {"cell": {"a": 3.904, "c": 8}, "sites": [["Ca", "1a", 0, 0, 0], ["Ca", "1b", 0.5, 0.5, 0.323], ["I", "1a", 0, 0, 0.5372], ["Cl", "1b", 0.5, 0.5, 0.8714], ["F", "2c", 0.5, 0, 0.17]], "relaxed_in": "r²SCAN+rVV10", "starting_structure": "a calculated one, made by putting other elements into a structure from the Materials Project or the Crystallography Open Database and relaxing it with the learned potential PET-OMat"}, "values": {"r²SCAN_gap_without_the_coupling_eV": 4.55, "r²SCAN_gap_with_the_coupling_eV": 4.46, "valence_top_at": "Γ", "conduction_bottom_at": "Γ", "valence_spin_splitting_meV": 0, "valence_spin_splitting_coefficient_α_eV_Å": "under 0.05", "conduction_spin_splitting_meV": 0, "conduction_spin_splitting_coefficient_α_eV_Å": "under 0.05"}, "ground_state": {"method": "r²SCAN+rVV10", "program": "dft", "energy_above_hull_meV_per_atom": 21, "magnetic_order": "none"}, "notes_on_the_results": {"notes": ["Without the coupling, neither edge is a threefold level that lies clear of the other bands, so no split-off energy is given.", "Spins at the valence edge: the band's two branches lie within 1 meV of each other. Near Γ they have no splitting that is linear in k, or one with a coefficient under 0.05 eV Å.", "Spins at the conduction edge: the band's two branches lie within 1 meV of each other. Near Γ they have no splitting that is linear in k, or one with a coefficient under 0.05 eV Å.", "The remaining notes are on the crystal's structure and ground state.", "The crystal's strongest bonds, judged by their lengths, formed layers before its relaxation, and now form a three-dimensional network."]}, "run_times": {"this_property": ["r²SCAN single point, 2 runs (6 atoms): 9 s (64 k-points) and 11 s (294 k-points) on 4 vCPUs (Intel Xeon).", "r²SCAN single point with band energies, 2 runs (6 atoms, 64 k-points): 11 s (bands at 15 k-points) and 16 s (bands at 70 k-points) on 4 vCPUs (Intel Xeon).", "r²SCAN+SOC single point with band energies (6 atoms, 64 k-points, with a search for the band edges over many further k-points): 9 s on 16 vCPUs (Intel Xeon).", "Together these used 5.5 vCPU-minutes."]}}